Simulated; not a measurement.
{"formula": "CuMgMn3O8", "space_group": "C2/m", "property": "refractive index and optical absorption", "method": {"name": "r²SCAN+U by independent particles, moved to HSE06's gap, without excitons, local fields, phonons or spin–orbit coupling", "program": "dft", "known_error": "We have no test on magnets, and in our tests on 54 other crystals with direct gaps over 1.2 eV, it missed the refractive index measured below the gap by 3% on average."}, "notes": ["The onsets share the error of HSE06's gap. In our tests on 44 magnetic insulators of 3d metals, HSE06 missed the measured gap, mostly an edge of absorption, by 0.7 eV on average, and was usually too wide.", "Coordinates of k are in the reciprocal axes of the conventional cell.", "The remaining notes are on the crystal's structure and ground state.", "r²SCAN binds monovalent Cu in oxides too weakly against divalent Cu and the metal, by about 0.1 eV for each Cu atom in our test against measurement. So it makes Cu₂O unstable against CuO and Cu, though the real one is stable.", "r²SCAN+U can choose the wrong magnetic order, or give one to a crystal that really has none."], "caution": "Some of these results are doubtful; see the notes after them.", "structure": {"cell": {"a": 10.087, "b": 5.768, "c": 5.611, "beta": 118.91}, "sites": [["Cu", "2a", 0, 0, 0], ["Mg", "2d", 0, 0.5, 0.5], ["Mn", "2c", 0, 0, 0.5], ["Mn", "4f", 0.25, 0.25, 0.5], ["O", "4i", 0.2181, 0, 0.6971], ["O", "4i", 0.2739, 0, 0.309], ["O", "8j", 0.0329, 0.2276, 0.2892]], "relaxed_in": "r²SCAN+U (U = 1.7 eV on Mn)", "starting_structure": "a calculated one from the Materials Project"}, "values": {"refractive_index_at_long_wavelengths": 2.18, "electronic_permittivity": 4.74, "refractive_index_at_589_nm": 2.26, "refractive_index_at_589_nm_by_polarisation": {"nearly perpendicular to the ab plane": 2.13, "at 3° from a": 2.3, "along b": 2.34}, "birefringence_at_long_wavelengths": 0.199, "birefringence_at_589_nm": 0.216, "abbe_number": 19, "onset_of_direct_absorption_at_1_per_μm_eV": 3.41, "onset_above_band_gap_eV": 0.35, "onset_of_direct_absorption_at_10_per_μm_eV": 4.55, "direct_absorption_at_589_nm_per_μm": 0, "efficiency_of_an_ideal_solar_cell_0.5_μm_thick_by_direct_absorption_percent": 1.4}, "ground_state": {"method": "r²SCAN+U", "program": "dft", "energy_above_hull_meV_per_atom": 56, "magnetic_order": "ferrimagnetic"}, "notes_on_the_results": {"notes": ["Every transition is moved up by 2.10 eV, which makes the least direct gap 3.36 eV, as in HSE06. The band gap in HSE06 is 3.06 eV, and without phonons nothing is absorbed between the two.", "The transition across r²SCAN+U's least direct gap, at the zone-boundary point k = (1, 0, −0.5), is forbidden or nearly so: its Kane energy 2|p|²/m is under 0.01 eV. The first transition at that point whose mean Kane energy is 1 eV or more lies 1.78 eV higher.", "Some polarisation reaches 1 per μm at 3.38 eV, and at 3.63 eV all of them do, a spread of 0.25 eV. The first polarisation lies at 53° from a and the last at 26° from a, 79° apart.", "Up to 10 eV, the mean ε₂, smoothed by 0.1 eV, has peaks of 0.49 at 3.7 eV and 8.0 at 5.8 eV.", "Sunlight (AM1.5G) offers 1.5 mA/cm² above the band gap of 3.06 eV, of which a film 500 nm thick on a mirror, with no reflection at its front, absorbs 0.6 by direct transitions. With only the radiative loss of a perfect absorber with that gap, a film's efficiency would be 1.4%. That is as uncertain as the absorption near the edge.", "The shift exceeds the gap that it corrects, so the strength of the absorption near the edge is uncertain. Where that absorption is strong, the index is uncertain too, even at long wavelengths. In a magnet one shift for all transitions is crude, and those within an ion's own shell, which colour many such crystals, are missing.", "The remaining notes are on the crystal's structure and ground state.", "The crystal's relaxation began in space group R-3m with 13 atoms in the primitive cell, and didn't keep that symmetry.", "The crystal has moments on Cu, which has no U, and in our tests on such compounds the gap in r²SCAN+U was typically a third of HSE06's."]}, "run_times": {"this_property": ["HSE06 single point with band energies (13 atoms, 48 k-points, bands at 2 k-points, spin-polarised): 36 s on 16 vCPUs (AMD EPYC).", "r²SCAN+U single point with independent-particle optics (13 atoms, 280 k-points, 140-point k-mesh for the optics, 114 bands, k·p interpolation between the k-points, spin-polarised): 47 s on 16 vCPUs (AMD EPYC).", "r²SCAN+U single point with independent-particle optics (13 atoms, 280 k-points, 1 k-point for the optics, 32 empty bands, spin-polarised): 33 s on 16 vCPUs (AMD EPYC).", "Together these used 31 vCPU-minutes."]}}